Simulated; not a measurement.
{"formula": "InVO4", "space_group": "Cmcm", "property": "the elastic constants, and the bulk, shear and Young's moduli", "method": {"name": "small strains, starting from the crystal as relaxed in BLYP", "program": "our DFT code", "run_in": "BLYP", "as_run": ["Our DFT code strained the relaxed crystal, in BLYP."], "by_quantity": ["bulk modulus: BLYP, Hill's mean"], "in_general": "The cell is strained slightly along each independent direction, its atoms are relaxed, and the elastic constants are read from the stresses, in the ground state's own method and magnetic order. The moduli are Hill's means for a dense polycrystal at 0 K. They say how a perfect crystal gives at first, and nothing of when it yields or breaks. Our DFT code, VASP or ABINIT gives the forces and stresses, and our own scripts fit the constants to them. Outside our DFT code they also relax the atoms, and they correct VASP's stress for its cutoff."}, "notes": ["Our DFT code strained the relaxed crystal, in BLYP."], "structure": {"cell": {"a": 5.832, "b": 8.827, "c": 6.828}, "sites": [["In", "4a", 0, 0, 0], ["V", "4c", 0, 0.3548, 0.25], ["O", "8f", 0, 0.2436, 0.0508], ["O", "8g", 0.2436, 0.9687, 0.25]], "relaxed_in": "BLYP", "starting_structure": "a measured one from the Crystallography Open Database"}, "values": {"bulk_modulus_in_GPa": 75, "shear_modulus_in_GPa": 40, "Young's_modulus_in_GPa": 101}, "notes_on_the_results": {"notes": ["Elastic constants in GPa (atoms relaxed under strains of about 1%, x along a and y in the plane of a and b): C₁₁ = 181, C₁₂ = 59.2, C₁₃ = 59.7, C₂₂ = 101, C₂₃ = 34.5, C₃₃ = 124, C₄₄ = 42.0, C₅₅ = 40.6, C₆₆ = 34.1.", "A polycrystal, by Hill's mean: bulk modulus 75.3 GPa, shear modulus 39.6 GPa, Young's modulus 101 GPa, Poisson's ratio 0.28."]}, "run_times": {"this_calculation": ["Our DFT code, BLYP relaxation in a fixed cell for the elastic constants, 6 runs (12 atoms, 128 k-points): from 6 s (5 steps) to 17 s (6 steps) on 16 vCPUs, summing to 59 s.", "Our DFT code, BLYP relaxation in a fixed cell for the elastic constants (12 atoms, 128 k-points, 2 steps): 11 s on 4 vCPUs (Intel Xeon).", "Together these used 16 vCPU-minutes."]}}